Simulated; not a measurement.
{"formula": "Y6Ru2In", "space_group": "Immm", "property": "surface energy and work function", "of": {"face": "(1 0 1)", "termination": "half a plane of In, with Ru at 0.86 Å beneath it as cut"}, "method": {"name": "r²SCAN on a slab", "program": "dft", "known_error": "In our r²SCAN tests, work functions were 0.2 eV too low on average and up to 0.7 (37 faces of 16 crystals), and five elements' mean surface energies within 21% of measurement; compounds' are untested."}, "notes": ["The surface stress is rough: in our test on one face of a metal, it went from 0.8 to 1.9 N/m with the mesh and the thickness.", "The cut leaves half of one plane on each side, and a face that ends in a whole plane can have very different values.", "The cut breaks 17.8 Y–Y (3.55 to 3.85 Å), 8.9 Y–In (3.35 to 3.66 Å), 5.9 Y–Ru (2.97 Å) and 1.5 Ru–Ru (2.57 Å) bonds per nm², for the two new faces together.", "The slab is bare and stoichiometric. A learned potential (PET-OMat) chose its cut and starting positions, from which r²SCAN relaxed it. A reconstruction may have been missed, and no other thickness was tried."], "structure": {"cell": {"a": 9.413, "b": 9.631, "c": 10.406}, "sites": [["Y", "8l", 0, 0.2964, 0.2395], ["Y", "8m", 0.185, 0, 0.1717], ["Y", "8n", 0.2855, 0.3168, 0], ["Ru", "4g", 0, 0.1743, 0], ["Ru", "4i", 0, 0, 0.3768], ["In", "2b", 0, 0.5, 0.5], ["In", "2d", 0.5, 0, 0.5]], "relaxed_in": "r²SCAN", "starting_structure": "a calculated one from the Alexandria database", "slab": {"atoms": 72, "thickness_A": 14.0, "surface_cell": {"a": 8.51, "b": 16.06, "gamma": 81.4}}}, "values": {"surface_energy_J_per_m2": 1.12, "work_function_eV": 3.67, "tensile_surface_stress_averaged_over_directions_N_per_m": 0.5, "outer_atoms_move_out_from_slab_middle_A": {"In": -0.34}}, "ground_state": {"method": "r²SCAN", "program": "dft", "energy_above_hull_meV_per_atom": 4, "magnetic_order": "none"}, "notes_on_the_results": {"notes": ["Another cut of this face gives 1.12 J/m², as the mean of its two sides."]}, "run_times": {"this_property": ["The learned potential PET-OMat, first guess at the structure, which DFT may not use (18 atoms): 7 s on 4 vCPUs (AMD EPYC).", "The learned potential PET-OMat, screening and relaxations of candidate slabs, 3 runs (at most 112 atoms): from 2.1 min (1 face) to 4.5 min (12 faces) on 16 vCPUs, summing to 8.9 min.", "r²SCAN relaxation in a fixed cell, 5 runs (cell with vacuum): from 53 s (36 atoms, 25 k-points, 5 steps) to 6.5 min (72 atoms, 15 k-points, 6 steps) on 16 vCPUs, summing to 13 min.", "r²SCAN single point, 10 runs: from 40 s (18 atoms, 490 k-points) to 2.6 min (72 atoms, 28 k-points, cell with vacuum) on 16 vCPUs, summing to 13 min.", "Together these used 9.5 vCPU-hours.", "These runs were for 5 cuts of its faces together."]}}